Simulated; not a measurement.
{"formula": "Sr2Au3In4Bi", "space_group": "P-4m2", "property": "orbital make-up of the electronic states", "method": {"name": "r²SCAN, with Löwdin's projections of the states", "program": "our DFT code", "known_error": "In our tests on 61 crystals, our DFT code and VASP agreed within 0.05 eV on a centre and 1 point on a share nine times in ten, but another choice of orbitals often changes a share by 10 to 60% of itself, and typically moves a centre by 0.1 eV, or by 0.3 for an early metal's d and 0.7 for a metal's p."}, "notes": ["Our DFT code projects the states on free atoms' orbitals, made orthogonal by Löwdin's method, and our own script averages over energy, so counts and shares are approximate.", "A shell's centre is the mean energy of the middle 80% of its filled states, over all its element's atoms, and its marks are the means around their 10% and 90% points. Its count includes its share of the bonds, so a formally empty shell has one too.", "Energies are from the Fermi level, and states are counted down to −12 eV, or −17 for In 5s, In 5p, Bi 6s and Bi 6p. A shell may have gaps between its marks, so its centre is a mean and needn't be a level. Weight in a distant band can pull a mark far out, and the centre too.", "Densities of states are of both spins, and are converged to about 5%, except beside narrow peaks and in dips. Those at the Fermi level are averaged over about 0.1 eV, so beside a steep edge they take in its tail.", "The rest of the states lies in shells that aren't named, such as most elements' outer s, or in no orbital, as between the atoms. Most metals' empty p shells aren't projected on, so their neighbours' counts and shares take in part of that weight.", "The empty d shell of Sr is projected on for the shares, and not for the counts.", "The d shell of Sr is wide enough to take in part of the neighbours' states, so its weight at the Fermi level can be too high.", "These states are calculated without spin–orbit coupling, which would split Au 5d, Bi 6p and In 5p."], "structure": {"cell": {"a": 4.702, "c": 11.973}, "sites": [["Sr", "2g", 0, 0.5, 0.2612], ["Au", "1a", 0, 0, 0], ["Au", "2g", 0, 0.5, 0.6274], ["In", "1c", 0.5, 0.5, 0.5], ["In", "1d", 0, 0, 0.5], ["In", "2g", 0, 0.5, 0.851], ["Bi", "1b", 0.5, 0.5, 0]], "relaxed_in": "r²SCAN", "starting_structure": "a calculated one from the Alexandria database"}, "values": {"filled_shells": {"Au 5d": {"electrons_per_atom": 9.7, "centre_eV": -4.76, "lower_mark_eV": -5.6, "upper_mark_eV": -3.7}, "In 5s": {"electrons_per_atom": 1.4, "centre_eV": -5.52, "lower_mark_eV": -8.3, "upper_mark_eV": -1.5}, "In 5p": {"electrons_per_atom": 2.4, "centre_eV": -2.82, "lower_mark_eV": -7.1, "upper_mark_eV": -0.4}, "Bi 6s": {"electrons_per_atom": 1.7, "centre_eV": -11.17, "lower_mark_eV": -12.5, "upper_mark_eV": -4.2}, "Bi 6p": {"electrons_per_atom": 3.4, "centre_eV": -3.53, "lower_mark_eV": -7.0, "upper_mark_eV": -0.9}}, "states_at_the_fermi_level_per_eV_per_atom": 0.32, "mean_states_per_eV_per_atom_in_ranges_from_the_fermi_level": {"−1.5 to 0 eV": 0.42, "−0.3 to 0 eV": 0.4, "0 to 0.3 eV": 0.37, "0 to 1.5 eV": 0.35}, "shares_at_the_fermi_level_percent": {"In 5p": 47, "Sr 4d": 22, "Bi 6p": 8, "Au 5d": 6, "In 5s": 5, "Bi 6s": 1, "the rest": 11}, "states_at_the_fermi_level_per_eV_per_atom_of_its_element": {"Sr 4d": 0.36, "Au 5d": 0.066, "In 5s": 0.041, "In 5p": 0.38, "Bi 6s": 0.023, "Bi 6p": 0.25}}, "ground_state": {"method": "r²SCAN", "program": "our DFT code", "energy_above_hull_meV_per_atom": 81, "magnetic_order": "none"}, "notes_on_the_results": {"notes": ["Within 1.5 eV of the Fermi level the density of states, per eV and atom and averaged over about 0.1 eV, is highest (0.60) at +1.20 eV. It stays above half of that from +0.93 to +1.38 eV. Within 1.5 eV of the Fermi level it is lowest (0.21) at the upper end of that range."]}, "run_times": {"this_property": ["Our DFT code, r²SCAN single point with density of states, 2 runs (10 atoms, 192 k-points, 1,176-point k-mesh for the density of states): 35 to 42 s each on 16 vCPUs (AMD EPYC).", "Of these, the runs added for the analysis of the shells (methods run: r²SCAN) used 9.3 vCPU-minutes.", "Of these, the runs added for the analysis of the Fermi level (methods run: r²SCAN) used 11 vCPU-minutes.", "A calculation may also rest on runs that weren't added for it."]}}